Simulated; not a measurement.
{"material": "amorphous SiO₂/largely crystalline HfO₂ with an oxide layer of 50% Ba and 50% In, at 3.6×10¹⁴ cations/cm²", "family": "thinner and thicker dipole layers between amorphous silica and largely crystalline hafnia", "design": {"dopant": "Ba", "codopant": "In", "share": 50, "cations": 4}, "added_cations_1e14_per_cm2": {"Ba": 1.81, "In": 1.81}, "method": "Learned potentials made this structure. NEP89 quenched the two films, and PET-MAD relaxed them, and then, with every mass set to 25 u, melted the middle of the stack at 5000 K, held it at 3200 K for 4.5 ps, cooled it to 1400 K in 9 ps and then to 100 K, and relaxed it. r²SCAN at 500 eV (PAW, Γ point, dipole correction) then relaxed it for up to 12 steps, towards 0.12 eV/Å. Atoms tagged 0 stayed where the potentials put them, and those tagged 2 moved as one body. The undoped stacks' and crystalline oxides' values were calculated beforehand in the DFT code, with the same PAW files. A threshold shift is the vacuum step of a blank, which is the same stack with a layer of HfO₂, less this stack's. The blank's layer has as many cations as this one. What HSE06 adds to the blank is taken from a blank with eight. No cell was tested for whether bonds still join the silica to the hafnia.", "check_against_measurements": "At this dose the method failed its check. With La, Al and Y, mean shifts from the blank were 0.165 V off, where predicting no shift gives 0.166, though the three came out in the measured order. From the stack with no layer, which wasn't the check's zero, they were 0.05 V off. The measured values were interpolated or scaled from other doses, and the other elements and quantities are unchecked at this one. No measured shift was compared for Ba. No measured shift was compared for In.", "limits": "There is no silicon channel, gate metal or fixed charge, and the layer was put at the interface by hand. The potentials have no explicit long-range electrostatics. PET-MAD's energies favour large dipoles more than r²SCAN's do, so it probably exaggerates differences between layers. The slab's free faces can set its gap. The melt's height is fixed by an assumed volume for each oxide, which the added thickness mostly repeats.", "note": "This is one small glass. Its step scatters from glass to glass by 0.6 to 1.2 V, depending on the layer, so only the mean of many is a prediction. A state's shares are as the DFT code divides it among the atoms, and another division would give other shares.", "zero_of_the_shifts": "The blank only adds HfO₂ to HfO₂, which should shift nothing, yet its vacuum step lies 0.21 ± 0.05 V from that of the stack with no layer, for an unknown cause. So the zero of these shifts is unsure by about that much, and those from the blank were mostly more negative than the measured ones.", "threshold_shift_of_all_cells_V": {"mean": -0.468, "standard_error": 0.082, "cells": 128, "mean_from_the_stack_with_no_layer": -0.255}, "r2SCAN": {"vacuum_step_hafnia_less_silica_eV": -1.0, "slab_gap_eV": 3.89, "highest_filled_state_shares": {"O": 0.95, "Si": 0.0, "Hf": 0.05, "In": 0.0, "Ba": 0.0}, "lowest_empty_state_shares": {"O": 0.52, "Si": 0.01, "Hf": 0.17, "In": 0.28, "Ba": 0.02}, "threshold_shift_V": -0.371, "largest_force_left_eV_per_angstrom": 0.062, "dopants": {"Ba": {"effective_coordination_number": 6.08, "oxygen_bond_angstrom": 2.775, "share_of_its_oxygens_on_Si": 0.5, "share_of_its_oxygens_on_Hf": 0.67}, "In": {"effective_coordination_number": 4.25, "oxygen_bond_angstrom": 2.087, "share_of_its_oxygens_on_Si": 0.22, "share_of_its_oxygens_on_Hf": 0.78}}, "Si_O_Si_bridges": 44, "oxygens_on_one_Si": 8, "O_O_bonds": 0}, "structure_from_the_learned_potentials": {"cell_angstrom": [10.5, 10.5, 28.0], "elements": "O O O O O O O O O Si O O Si Si O Si Si Si O O O O O O O Si O O O O O Si O O O O O O O O O O Si Si Si O Si O O O Si O O O Si Si O O Si Si Si O Si O Si Si O O Si O Si Si O Hf O O O O O O O Hf Hf O O O Hf Hf O Hf O O O Hf Hf O Hf O O O Hf O O O O O O Hf O O O O Hf O O Hf O Hf Hf O O O O Hf O Hf O O O O O Hf O Hf Hf O Hf Hf O Hf O Hf O O O In O In O Ba O Ba O", "tags": "100100010010101110101101110110001101111000110010000000101110111110110000222121121221112121122211111112121211212221111122122112111222221221222122111111111", "positions_angstrom": [[2.627, 2.501, 10.303], [7.977, 2.748, 6.906], [0.426, 9.484, 7.489], [2.758, 9.519, 12.124], [2.584, 2.646, 5.779], [4.185, 0.449, 6.24], [9.515, 9.741, 5.302], [1.617, 5.647, 9.924], [2.039, 4.202, 7.805], [7.746, 1.691, 8.102], [0.106, 9.019, 11.927], [6.371, 1.012, 7.645], [2.541, 1.08, 9.518], [0.568, 9.525, 5.862], [5.779, 2.27, 14.677], [5.348, 5.127, 9.767], [1.744, 5.669, 11.532], [9.56, 9.828, 8.276], [6.392, 10.055, 10.328], [1.297, 8.131, 5.365], [8.538, 6.015, 10.228], [3.998, 0.435, 9.774], [8.597, 4.931, 5.665], [8.043, 8.031, 11.753], [7.513, 1.888, 9.762], [3.534, 3.226, 11.426], [0.085, 3.268, 6.277], [7.823, 5.681, 12.859], [6.045, 6.208, 10.843], [8.351, 9.051, 7.521], [9.152, 0.88, 8.106], [5.559, 10.349, 6.898], [3.972, 2.312, 12.695], [0.355, 5.679, 12.272], [2.138, 6.81, 7.541], [1.378, 0.21, 10.255], [9.462, 9.151, 9.709], [6.296, 1.38, 12.204], [2.63, 4.392, 12.105], [9.245, 4.48, 8.249], [2.243, 1.184, 7.931], [7.773, 6.522, 7.616], [7.572, 6.448, 11.465], [3.713, 8.195, 11.955], [9.147, 3.828, 6.74], [1.614, 5.299, 5.482], [5.165, 1.45, 13.396], [8.038, 7.598, 5.279], [1.598, 0.23, 5.529], [6.657, 4.666, 8.876], [1.607, 3.85, 6.287], [4.051, 5.562, 8.799], [10.165, 6.702, 6.645], [6.602, 9.758, 5.758], [7.163, 0.824, 10.964], [1.216, 6.734, 6.206], [0.897, 0.793, 12.838], [4.788, 7.925, 13.096], [4.966, 9.645, 9.68], [2.69, 1.112, 6.362], [7.01, 1.675, 15.584], [2.724, 6.895, 11.922], [9.136, 9.151, 11.263], [4.334, 8.391, 10.45], [1.314, 10.137, 11.795], [8.066, 5.465, 8.796], [4.824, 3.898, 10.7], [8.514, 0.135, 11.661], [8.619, 6.443, 6.243], [5.19, 9.317, 8.13], [2.451, 5.576, 8.553], [8.099, 9.102, 5.909], [5.511, 4.045, 20.903], [4.041, 7.546, 22.291], [2.746, 2.299, 22.666], [6.749, 0.571, 16.752], [5.188, 9.296, 22.716], [1.196, 3.82, 17.038], [4.23, 8.546, 18.352], [8.04, 4.047, 20.713], [7.284, 7.733, 16.958], [6.628, 5.796, 21.194], [1.377, 2.299, 21.191], [1.703, 1.546, 18.672], [9.848, 3.033, 14.491], [2.242, 8.21, 14.399], [1.378, 9.298, 21.188], [0.619, 8.009, 15.439], [10.439, 2.296, 22.717], [5.479, 7.0, 17.607], [5.86, 5.106, 16.814], [2.746, 9.3, 22.663], [2.744, 5.802, 22.664], [4.041, 0.546, 22.293], [9.928, 2.895, 16.581], [3.906, 5.961, 18.433], [3.57, 0.783, 18.639], [6.868, 9.325, 19.112], [4.761, 7.905, 15.846], [1.384, 5.779, 19.078], [8.337, 7.896, 18.589], [2.791, 7.548, 20.706], [1.57, 9.328, 19.131], [5.186, 5.795, 22.716], [7.975, 0.896, 14.525], [7.995, 5.798, 22.67], [6.86, 2.398, 19.03], [3.573, 9.431, 15.367], [0.261, 4.048, 20.904], [9.287, 9.712, 18.452], [0.262, 7.548, 20.903], [10.439, 9.297, 22.716], [9.292, 7.547, 22.296], [4.687, 0.04, 14.036], [7.746, 2.933, 16.325], [7.136, 4.196, 18.017], [6.924, 6.038, 19.003], [9.965, 0.772, 14.216], [4.04, 4.045, 22.294], [8.041, 0.547, 20.712], [0.274, 1.089, 15.984], [7.997, 2.299, 22.671], [8.042, 7.546, 20.712], [0.516, 0.108, 17.88], [3.681, 0.328, 16.765], [6.628, 2.298, 21.196], [1.977, 6.734, 16.683], [1.577, 9.352, 16.607], [9.478, 1.65, 18.087], [2.791, 0.548, 20.707], [5.513, 0.548, 20.904], [9.294, 0.546, 22.295], [0.262, 0.547, 20.9], [1.376, 5.799, 21.19], [2.548, 7.604, 18.509], [5.188, 2.296, 22.721], [6.629, 9.297, 21.193], [7.736, 0.613, 18.541], [5.515, 7.546, 20.903], [9.291, 4.047, 22.298], [7.997, 9.3, 22.669], [0.328, 5.68, 17.323], [2.788, 4.048, 20.709], [10.438, 5.798, 22.718], [4.195, 2.578, 18.533], [9.597, 4.927, 13.656], [9.802, 9.312, 14.657], [2.916, 4.144, 18.517], [9.11, 4.581, 17.625], [3.77, 5.908, 14.447], [10.325, 6.066, 15.258], [7.044, 8.697, 14.51], [10.027, 7.473, 17.574]]}, "structure_after_r2SCAN": {"cell_angstrom": [10.5, 10.5, 28.0], "elements": "O O O O O O O O O Si O O Si Si O Si Si Si O O O O O O O Si O O O O O Si O O O O O O O O O O Si Si Si O Si O O O Si O O O Si Si O O Si Si Si O Si O Si Si O O Si O Si Si O Hf O O O O O O O Hf Hf O O O Hf Hf O Hf O O O Hf Hf O Hf O O O Hf O O O O O O Hf O O O O Hf O O Hf O Hf Hf O O O O Hf O Hf O O O O O Hf O Hf Hf O Hf Hf O Hf O Hf O O O In O In O Ba O Ba O", "tags": "100100010010101110101101110110001101111000110010000000101110111110110000222121121221112121122211111112121211212221111122122112111222221221222122111111111", "positions_angstrom": [[2.63, 2.682, 10.202], [7.977, 2.748, 6.906], [0.426, 9.484, 7.489], [2.74, 9.764, 12.054], [2.584, 2.646, 5.779], [4.185, 0.449, 6.24], [9.515, 9.741, 5.302], [1.627, 5.766, 9.909], [2.039, 4.202, 7.805], [7.746, 1.691, 8.102], [0.09, 9.238, 11.984], [6.371, 1.012, 7.645], [2.531, 1.21, 9.515], [0.568, 9.525, 5.862], [5.661, 2.774, 14.475], [5.355, 5.191, 9.746], [1.704, 5.859, 11.517], [9.56, 9.828, 8.276], [6.305, 10.099, 10.359], [1.297, 8.131, 5.365], [8.505, 6.081, 10.211], [3.994, 0.563, 9.74], [8.597, 4.931, 5.665], [8.049, 8.158, 11.712], [7.468, 1.926, 9.743], [3.474, 3.398, 11.382], [0.085, 3.268, 6.277], [7.646, 5.864, 12.799], [6.01, 6.383, 10.702], [8.351, 9.051, 7.521], [9.152, 0.88, 8.106], [5.559, 10.349, 6.898], [3.819, 2.405, 12.603], [0.282, 5.89, 12.178], [2.138, 6.81, 7.541], [1.324, 0.414, 10.256], [9.487, 9.216, 9.732], [6.192, 1.469, 12.188], [2.6, 4.586, 12.061], [9.245, 4.48, 8.249], [2.243, 1.184, 7.931], [7.773, 6.522, 7.616], [7.501, 6.613, 11.385], [3.626, 8.401, 11.886], [9.147, 3.828, 6.74], [1.614, 5.299, 5.482], [5.063, 1.718, 13.37], [8.038, 7.598, 5.279], [1.598, 0.23, 5.529], [6.657, 4.666, 8.876], [1.607, 3.85, 6.287], [4.051, 5.562, 8.799], [10.165, 6.702, 6.645], [6.602, 9.758, 5.758], [7.064, 0.898, 10.956], [1.216, 6.734, 6.206], [0.848, 1.086, 12.79], [4.81, 8.132, 12.897], [4.894, 9.723, 9.65], [2.69, 1.112, 6.362], [6.911, 2.327, 15.437], [2.596, 7.128, 11.989], [9.133, 9.3, 11.279], [4.148, 8.489, 10.338], [1.278, 10.382, 11.812], [8.066, 5.465, 8.796], [4.84, 4.023, 10.756], [8.431, 0.249, 11.651], [8.619, 6.443, 6.243], [5.19, 9.317, 8.13], [2.451, 5.576, 8.553], [8.099, 9.102, 5.909], [5.326, 4.859, 20.779], [3.856, 8.36, 22.166], [2.56, 3.113, 22.542], [6.591, 1.296, 16.649], [5.003, 10.109, 22.592], [1.007, 4.536, 16.93], [3.921, 9.334, 17.739], [7.855, 4.861, 20.589], [7.142, 8.483, 16.842], [6.442, 6.609, 21.07], [1.192, 3.113, 21.067], [1.454, 2.408, 18.646], [9.821, 3.572, 14.404], [2.232, 8.951, 14.422], [1.193, 10.111, 21.064], [0.541, 8.644, 15.298], [10.254, 3.109, 22.593], [5.33, 7.694, 17.431], [5.645, 5.799, 16.686], [2.561, 10.114, 22.539], [2.559, 6.616, 22.54], [3.856, 1.36, 22.169], [9.795, 3.556, 16.465], [3.745, 6.85, 18.435], [3.332, 1.755, 18.532], [6.658, 10.09, 18.982], [4.741, 8.349, 15.614], [1.181, 6.565, 18.954], [8.167, 8.642, 18.473], [2.606, 8.361, 20.582], [1.458, 10.157, 19.049], [5.001, 6.609, 22.592], [7.934, 1.54, 14.448], [7.81, 6.612, 22.546], [6.676, 3.151, 18.901], [3.466, 9.974, 15.667], [0.076, 4.862, 20.78], [9.124, 10.447, 18.364], [0.077, 8.362, 20.779], [10.254, 10.111, 22.592], [9.107, 8.361, 22.172], [4.664, 0.39, 14.199], [7.585, 3.645, 16.145], [6.963, 4.907, 17.879], [6.775, 6.769, 18.854], [9.918, 1.365, 14.155], [3.855, 4.859, 22.17], [7.856, 1.361, 20.587], [0.186, 1.715, 15.941], [7.812, 3.113, 22.547], [7.857, 8.36, 20.588], [0.349, 0.857, 17.826], [3.269, 1.207, 16.7], [6.443, 3.112, 21.072], [1.821, 7.331, 16.559], [1.388, 9.868, 16.663], [9.3, 2.368, 17.98], [2.606, 1.362, 20.583], [5.328, 1.362, 20.78], [9.108, 1.36, 22.17], [0.077, 1.361, 20.776], [1.191, 6.613, 21.066], [2.271, 8.393, 18.32], [5.002, 3.11, 22.596], [6.444, 10.111, 21.069], [7.564, 1.355, 18.428], [5.33, 8.36, 20.779], [9.106, 4.86, 22.173], [7.812, 10.114, 22.545], [0.106, 6.363, 17.198], [2.603, 4.862, 20.585], [10.253, 6.612, 22.594], [4.026, 3.513, 18.346], [9.476, 5.446, 13.621], [9.694, 9.935, 14.611], [2.73, 5.047, 18.408], [8.922, 5.257, 17.478], [3.822, 6.313, 14.439], [10.153, 6.73, 15.134], [6.878, 9.231, 14.295], [9.874, 8.164, 17.525]]}, "run_times": ["melt and quench of 2 cells with the learned potential PET-MAD, 64 runs (153 atoms): 2,117 to 4,718 s each on 4 vCPUs (AMD EPYC, Intel Xeon).", "r²SCAN relaxation, 128 runs (153 atoms): 93 to 873 s each on 16 vCPUs (AMD EPYC, Intel Xeon).", "HSE06 single point, 4 runs (153 atoms): 339 to 853 s each on 16 vCPUs (AMD EPYC, Intel Xeon)."]}